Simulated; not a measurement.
{"formula": "BaSn(BO3)2", "space_group": "R-3", "property": "spin–orbit splittings at the band edges", "method": {"name": "r²SCAN with spin–orbit coupling", "program": "dft", "known_error": "In our tests on 11 semiconductors with no atom heavier than tellurium, r²SCAN's split-off energies were typically 5% under the measured ones (in Carrier and Wei, arXiv:cond-mat/0403409), while its gaps are usually too narrow, and its spin splittings have had only one test against measurement (Sakano et al., arXiv:1205.3005)."}, "notes": ["The bands, and so the gap, were made self-consistent with spin–orbit coupling, with no atom moved.", "The crystal has an inversion, which with time reversal keeps every level twofold, so no band's spins are split.", "Coordinates of k are in the reciprocal axes of the conventional cell.", "The remaining notes are on the crystal's structure and ground state.", "The gap in r²SCAN is typically 20 to 30% too narrow, by our tests."], "values": {"r²SCAN_gap_without_the_coupling_eV": 4.57, "r²SCAN_gap_with_the_coupling_eV": 4.58, "valence_top_at": "zone-boundary point k = (0.5, 0, 0.5)", "conduction_bottom_at": "Γ", "valence_spin_splitting_meV": 0, "valence_spin_splitting_coefficient_α_eV_Å": 0, "conduction_spin_splitting_meV": 0, "conduction_spin_splitting_coefficient_α_eV_Å": 0}, "structure": {"cell": {"a": 5.039, "c": 17.624}, "sites": [["Ba", "3a", 0, 0, 0], ["Sn", "3b", 0, 0, 0.5], ["B", "6c", 0, 0, 0.2315], ["O", "18f", 0.0335, 0.4337, 0.9021]], "relaxed_in": "r²SCAN", "starting_structure": "a calculated one, made by putting other elements into a structure from the Materials Project or the Crystallography Open Database and relaxing it with the learned potential PET-OMat"}, "ground_state": {"method": "r²SCAN", "program": "dft", "energy_above_hull_meV_per_atom": 0, "magnetic_order": "none"}, "notes_on_the_results": {"notes": ["Without the coupling, neither edge is a threefold level that lies clear of the other bands, so no split-off energy is given."]}, "run_times": {"this_property": ["r²SCAN+SOC single point with band energies (10 atoms, 81 k-points, with a search for the band edges over many further k-points): 10 s on 16 vCPUs (AMD EPYC)."]}}